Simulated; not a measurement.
{"formula": "Sr(OH)2", "space_group": "Pnma", "property": "point defect", "of": {"defect": "Cl on O's site", "site_is_one_of": [["O", "4c", 0.3737, 0.25, 0.8706], ["O", "4c", 0.3939, 0.25, 0.3473]]}, "method": {"name": "HSE06 supercell at one k-point, with the atoms held where r²SCAN left them after a search in PBEsol, and corrected for its size", "program": "VASP 6.6.1, with our DFT code for the band gap and the permittivities, and pydefect 0.10.1 for the correction"}, "notes": ["Charges from +1 to −1 were calculated, in a supercell of 80 atoms whose images lie 9.9 Å apart. There, at one mean-value k-point, away from Γ, VASP relaxed twelve defect structures with PBEsol, and then, with r²SCAN, the best at each charge that the defect held. A relaxation stops, often at its first step in the second functional, once it is predicted to gain under 4 meV more in the first or 8 meV in the second, and that gain is counted. One that runs out of steps may have up to 50 meV left. The size correction (after Kumagai and Oba) uses a static permittivity of 8.8 to 9.6 by axis.", "Only the nearest neighbours are listed, so longer bonds may be left out.", "The remaining notes are on the crystal's structure and ground state.", "The gap in r²SCAN is typically 20 to 30% too narrow, by our tests."], "caution": "Some of these results are doubtful; see the notes after them.", "structure": {"cell": {"a": 9.833, "b": 3.915, "c": 6.041}, "sites": [["Sr", "4c", 0.1602, 0.25, 0.102], ["O", "4c", 0.3737, 0.25, 0.8706], ["O", "4c", 0.3939, 0.25, 0.3473], ["H", "4c", 0.4093, 0.25, 0.1885], ["H", "4c", 0.4717, 0.25, 0.8718]], "relaxed_in": "r²SCAN", "starting_structure": "a calculated one from the Materials Project"}, "values": {"host_band_gap_eV": 5.92, "stable_charges": [1, -1], "transition_levels": [{"charges": "+1/-1", "above_valence_band_eV": 4.33, "below_conduction_band_eV": 1.59}]}, "ground_state": {"method": "r²SCAN", "program": "our DFT code", "energy_above_hull_meV_per_atom": 0, "magnetic_order": "none"}, "notes_on_the_results": {"notes": ["VASP then ran HSE06 on three of the defect's structures and on the perfect cell, with the atoms held. Those are the states that were stable in r²SCAN or might become so, and the hybrid hasn't tested any other charge. The valence-band top is the perfect cell's highest level, moved by r²SCAN's step from its k-point to the true top, and the gap of 5.9 eV is HSE06's by our DFT code.", "As the Fermi level rises through the gap, the defect's charge goes from +1 to −1. (+1/−1) lies 4.33 eV above the valence-band top and 1.59 eV below the conduction-band bottom. It takes more than one electron at once (negative U), and there the charge 0 lies 1.22 eV higher.", "Counting from the valence-band top, the study from r²SCAN's energies, in the same gap, has (+1/−1) at 4.22 eV.", "At a charge of +1, it has 5 H at 2.02 to 2.87 Å and 3 Sr at 2.87 to 2.93 Å, where O had 3 H at 0.96 to 2.92 Å and 3 Sr at 2.52 to 2.56 Å, and lies 0.4 Å off the site, and one H atom has moved 1.7 Å away from the defect's site. At a charge of −1, it has 6 H at 2.01 to 2.80 Å and 3 Sr at 2.84 Å, where O had 2 H at 0.96 to 1.95 Å and 3 Sr at 2.52 to 2.56 Å, and one H atom has moved 2.0 Å away from the defect's site.", "It didn't settle on every site, so a lower one may have been missed.", "HSE06 often makes so wide a gap too narrow, by a few tenths of an eV or, in the widest, by over 2 eV, so levels may lie further from one edge or both than is given, and one just inside the true gap may be missed.", "The remaining notes are on the crystal's structure and ground state.", "An estimate puts this formula's other structure higher. It rests on a stored DFT result in ABINIT's r²SCAN, shifted by a fit to the scale of our DFT code's r²SCAN. Only the shift depends on a structure that a learned potential relaxed."], "on_the_method": {"known_error": "Twenty donors' levels were 0.13 eV from measured ones on average, but the eight deeper than 0.1 eV were 0.3 off and the worst 1.2."}}, "run_times": {"this_property": ["Our DFT code, r²SCAN single point (20 atoms, 40 k-points): 6 s on 4 vCPUs (Intel Xeon).", "Our DFT code, HSE06 single point with band energies (20 atoms, 30 k-points, bands at 2 k-points): 36 s on 16 vCPUs (AMD EPYC).", "Our DFT code, r²SCAN single point with band energies (20 atoms, 96 k-points, bands at 4 k-points): 15 s on 4 vCPUs (Intel Xeon).", "Our DFT code, r²SCAN DFPT Γ-point phonons, permittivity and Born charges with their ground state (20 atoms, 40 k-points, further k-points of its own for the field's response): 32 s on 16 vCPUs (AMD EPYC).", "pydefect, finite-size charge corrections, 13 runs: 2 to 3 s each on 4 vCPUs (AMD EPYC), summing to 28 s.", "Its runs, timed or not, include those on the perfect crystal, and the semilocal search for the defect's structures."]}}